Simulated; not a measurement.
{"formula": "Fe3NiP2", "space_group": "Pmc2_1", "property": "magnetic ground state among collinear orders", "method": {"name": "r²SCAN", "program": "dft", "known_error": "On metals of V to Ni other than oxides and halides in our tests, it told rightly whether a magnet has a net moment or is an antiferromagnet in 82 of 96, made strong magnets' net moments 14% too large on average, and gave moments to 13 of 22 that have no magnetic order. Its competing phases and elements may have used any of our builds. Put on one zero, their energies agreed within 0.13 meV per atom in nine of ten, but about one magnetic run in fifty ended in another state."}, "notes": ["The moments are spins alone, and a site's is that within a sphere whose radius is about 0.4 of its atom's shortest bond.", "A label such as Fe1 counts that element's sites, in the structure's order.", "Moments that are too large can reverse the polarisation's sign, as they do in iron.", "r²SCAN puts the magnetic metals Cr, Fe and Co too low in energy beside many of their compounds, so one that has been made can seem unstable, most of all where that element is among its competing phases.", "In our tests r²SCAN made most magnetic metals' net moments too large, a few by over half. A weak moment can be several times too large, and even a large one may not be real."], "caution": "Some of these results are doubtful; see the notes after them.", "values": {"magnetic_order": "ferromagnetic", "kind_of_order_is_decided_in_this_method": false, "net_moment_μB_per_formula_unit": 4.09, "magnetisation_T": 0.73, "site_moments_μB": {"Fe1": 2.47, "Fe2": 0.9, "Fe3": 0.67, "Ni": 0.28, "P1": -0.05, "P2": -0.04}, "spin_polarisation_at_fermi_level_percent": -60, "list_of_orders": [{"order": "parallel spins", "energy_meV_per_magnetic_atom": 0}, {"order": "spins opposed in all of the Fe1–Fe1 pairs at 3.52 Å and all of the Fe2–Fe2 pairs at 3.73 Å (1.3 to 2.6 μB on only 2/3 of the Fe)", "energy_meV_per_magnetic_atom": 7.5}, {"order": "spins opposed in all of the Fe1–Fe1 pairs at 3.52 Å and none of the Fe2–Fe2 pairs at 3.73 Å (1.3 to 2.6 μB on only 2/3 of the Fe)", "energy_meV_per_magnetic_atom": 8.4}, {"order": "spins opposed in all of the Fe2–Fe3 pairs at 2.59 Å, none of the Fe1–Fe1 pairs at 3.52 Å and all of the Fe2–Fe2 pairs at 3.73 Å", "energy_meV_per_magnetic_atom": 67}]}, "structure": {"cell": {"a": 3.522, "b": 6.442, "c": 5.785}, "sites": [["Fe", "2a", 0, 0.0872, 0], ["Fe", "2a", 0, 0.3168, 0.3803], ["Fe", "2b", 0.5, 0.1831, 0.6733], ["Ni", "2b", 0.5, 0.4162, 0.0552], ["P", "2a", 0, 0.3698, 0.7583], ["P", "2b", 0.5, 0.1309, 0.2954]], "relaxed_in": "r²SCAN", "starting_structure": "a calculated one from the Materials Project"}, "ground_state": {"method": "r²SCAN", "program": "dft", "energy_above_hull_meV_per_atom": 57}, "notes_on_the_results": {"notes": ["By their coarse meshes of k-points, the list's energies can be several meV off.", "The polarisation is averaged over about 0.1 eV, and is negative since it favours the minority spin.", "The magnetic order is undecided, since the lowest states are too close to rank with confidence. One of them has opposed spins and no net moment, and the values are for another.", "This is the lowest state found from 39 collinear starts. The list's distances and energies, per Fe, are from rougher runs with fewer k-points, on the structure relaxed from parallel spins. With the two compared states relaxed and with the full k-points, the best other state (spins opposed in all of the Fe1–Fe1 pairs at 3.52 Å and none of Fe2–Fe2 at 3.73 Å) lies 2.0 meV per Fe higher. The list leaves out further states, from +10.9 up."]}}